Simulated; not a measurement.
{"formula": "BaRuO3", "space_group": "R-3m", "property": "a calculation that gave no result", "of": "the optical frequencies, with the atoms that move in each", "method": {"name": "lattice dynamics at Γ, starting from the crystal as relaxed in MS2", "program": "VASP 6.6.1", "in_general": "The harmonic frequencies at the zone centre of the primitive cell are calculated in the ground state's own method and magnetic order, for a metal or an insulator. They leave out the longitudinal shift, anharmonicity and the rest of the zone, so they can't show that a crystal is stable. Against 15 or more crystals' measurements, r²SCAN's and HSE06's highest frequency was typically 2 or 3% off, more if soft. Our DFT code gives the force constants, or VASP the forces on displaced atoms, from which our own scripts take them. The scripts impose the crystal's symmetry and the acoustic sum rule, and find the modes."}, "notes": ["Its times may leave out other runs that it had begun."], "structure": {"cell": {"a": 5.758, "c": 21.478}, "sites": [["Ba", "3a", 0, 0, 0], ["Ba", "6c", 0, 0, 0.2182], ["Ru", "3b", 0, 0, 0.5], ["Ru", "6c", 0, 0, 0.3836], ["O", "9e", 0.5, 0, 0], ["O", "18h", 0.1571, 0.8429, 0.5583]], "relaxed_in": "MS2", "starting_structure": "a calculated one from the Materials Project"}, "notes_on_the_results": {"notes": ["It was stopped before it finished."]}, "run_times": {"this_calculation": ["VASP, MS2 forces in one displaced cell for Γ phonons, unfinished (15 atoms, 486 k-points, spin-polarised): 4.0 h on 16 vCPUs (AMD EPYC)."]}}